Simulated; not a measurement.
{"formula": "Pd8Cu2Sn", "space_group": "C2/m", "property": "Mössbauer parameters", "of": {"nucleus": "119Sn"}, "method": {"name": "r²SCAN", "program": "dft", "known_error": "In our tests its isomer shifts missed 27 measured ones by 0.12 mm/s on average, and its splittings were typically a quarter off, and too large for tin(II)."}, "notes": ["The parameters are for atoms at rest. Velocities are for the γ ray of 23.87 keV. The splitting has the sign of eQVzz, for the excited level's tabulated quadrupole moment Q of −132 mb (Stone, IAEA, INDC(NDS)-0833, 2021).", "The isomer shift is against CaSnO₃ or SnO₂, from the density at the nucleus by a straight line that is fitted to the measured shifts of 27 sites. How well it ranks similar crystals hasn't been tested.", "Spin–orbit coupling is left out, which can move the gradients at and beside Sn. In our tests it moved some heavy elements' by next to nothing, and Bi's in Bi₂Se₃ by over half."], "values": {"sites": {"Sn": {"isomer_shift_mm_per_s": 1.43, "quadrupole_splitting_mm_per_s": -0.36, "Vzz_1e21_V_per_m2": 4.06, "asymmetry": 0.72, "Vzz_axis": "along b"}}}, "structure": {"cell": {"a": 13.833, "b": 3.975, "c": 6.146, "beta": 106.32}, "sites": [["Pd", "4i", 0.0977, 0, 0.4622], ["Pd", "4i", 0.1829, 0, 0.9173], ["Pd", "4i", 0.3563, 0, 0.8004], ["Pd", "4i", 0.4527, 0, 0.2721], ["Cu", "4i", 0.2733, 0, 0.3617], ["Sn", "2a", 0, 0, 0]], "relaxed_in": "r²SCAN", "starting_structure": "a calculated one from the Alexandria database"}, "ground_state": {"method": "r²SCAN", "program": "dft", "energy_above_hull_meV_per_atom": 13, "magnetic_order": "none"}, "notes_on_the_results": {"notes": ["By Löwdin's projections, Sn's valence shell holds 1.31 s and 2.56 p electrons, of which the p orbital along the axis of Vzz holds 0.82 electrons, and the two across it 0.87 each on average. These counts move charge from anions to cations, so they compare only between sites with like neighbours, and to about 0.03 electron. In our tests an imbalance of under 0.2 electron followed the gradient poorly. In a few test crystals an s electron was worth about +3.6 mm/s of shift, and a p electron −0.4."]}, "run_times": {"this_property": ["r²SCAN single point with electric field gradients, 2 runs (11 atoms): 21 s (600 k-points) and 43 s (1,280 k-points) on 16 vCPUs (AMD EPYC).", "r²SCAN single point (11 atoms, 600 k-points): 25 s on 16 vCPUs (AMD EPYC).", "Together these used 24 vCPU-minutes."]}}